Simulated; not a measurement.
{"material": "amorphous Si₉₀N₁₀ at 2.528 g/cm³", "family": "covalent amorphous films", "design": {"base": "Si", "second": "N", "second_percent": 10, "third": null, "third_percent": 0, "fourth": null, "fourth_percent": 0, "packing": 105}, "nominal_atomic_percent": {"N": 10.0, "Si": 90.0}, "method": "One cell of this glass, which learned potentials quenched from the melt and DFT then relaxed. One cell's values scatter about the glass's. Springs hindered gas molecules from forming while it was hot, and where there is Si they also hinder any O from bonding to C or H. The density is an input. So fast a quench leaves far more dangling bonds than a real film has, and the composition may really crystallise or unmix. VASP then calculated the cells in r²SCAN+rVV10 at one k-point, without spin. A cell counts as relaxed if no force is over 0.15 eV/Å. A learned potential proposes how the ions follow a strain or a field, and directions in which it slides are pinned. That can leave one cell's modulus a fifth too high. The moduli are Voigt's averages, an upper bound. Neighbours are counted within 0.4 Å of the sum of their covalent radii but not across four-membered rings, and their means are over the atoms other than hydrogen. The mean bond length averages each kind of bond's median, and leaves out bonds to hydrogen. The formation energy is from the elements' crystals and molecules, whose runs had their own cutoff and k-meshes, with no correction. The electrons' responses are plain r²SCAN's. The spectrum is of independent electrons on a finer mesh, with the empty bands raised by HSE06's shift. The index is at 633 nm, from ε∞ in a finite field, with that spectrum's dispersion. A defect's absorption can pull a cell's index below √ε∞.", "check_against_measurements": {"summary": "Against measurements on deposited films, at their measured densities, this method's mean error, and its root-mean-square error in a change, were: Young's modulus 15% high and 31% (9 cases, and 4 with no value); index 31% high and 76% (10 cases, and 7 with no value); dielectric constant κ 4% low and 23% (13 cases, and 1 with no value). Over amorphous materials of all sorts, they were 1% high and 2% for 50 bond lengths, and 1% high and 13% for 53 coordination numbers. The index did no better than predicting no change. No formation energy or thermal conductivity was compared.", "properties": {"Young's modulus": {"bar": "missed, with an error in a change of 31%, against a bar of 22% and 143% for predicting no change", "least_change_taken_as_resolved": "37%"}, "dielectric constant κ": {"bar": "missed, with an error in a change of 23%, against a bar of 15% and 40% for predicting no change", "least_change_taken_as_resolved": "27%"}, "mean bond length": {"bar": "missed, with an error in a change of 2.7% among films, against a bar of 2% and 22% for predicting no change", "least_change_taken_as_resolved": "4%"}, "mean coordination number": {"bar": "missed, with an error in a change of 13% (15% among films), against a bar of 10% and 69% for predicting no change", "least_change_taken_as_resolved": "17%"}}, "failed": {"refractive index": "an error in a change of 76%, against a bar of 3.5% and 18% for predicting no change"}}, "atoms_in_the_cell": {"N": 10, "Si": 90}, "density_g_per_cm3": 2.528, "youngs_modulus_gpa": 111.435, "mean_coordination": 3.9, "mean_bond_length_angstrom": 2.246, "formation_energy_ev_per_atom": 0.094, "pressure_gpa": 3.723, "bulk_modulus_gpa": 90.693, "shear_modulus_gpa": 43.018, "hse06_gap_between_levels_at_gamma_ev": 0.12, "failures": ["It gave no response to a field. Its gap in r²SCAN is under 0.25 eV, which is too narrow for a finite field."], "structure_from_the_learned_potential": {"cubic_cell_side_angstrom": 12.056, "positions_angstrom": {"N": [[3.606, 5.946, 2.395], [2.33, 3.153, 5.521], [4.166, 2.407, 7.474], [1.573, 3.006, 8.191], [1.051, 5.844, 8.788], [2.932, 4.347, 10.109], [3.55, 7.139, 9.39], [0.861, 2.57, 10.938], [3.149, 1.516, 9.917], [3.294, 5.081, 7.418]], "Si": [[2.758, 5.637, 8.96], [3.287, 3.056, 4.059], [10.688, 1.202, 8.763], [9.184, 3.981, 6.665], [4.414, 5.851, 6.31], [4.151, 1.677, 11.34], [5.005, 9.686, 5.096], [6.81, 11.455, 5.001], [1.984, 9.279, 2.595], [4.063, 0.94, 3.255], [1.249, 6.542, 0.026], [11.641, 3.704, 11.244], [9.816, 7.448, 11.935], [3.499, 0.29, 1.102], [9.772, 2.837, 10.123], [4.017, 4.075, 11.466], [2.208, 8.621, 0.373], [7.679, 4.293, 4.747], [2.58, 10.418, 10.993], [10.532, 9.542, 11.32], [8.112, 2.447, 3.37], [3.158, 8.539, 8.355], [11.931, 8.909, 3.652], [4.918, 10.464, 1.039], [6.597, 4.46, 8.676], [7.747, 7.015, 5.381], [5.733, 11.821, 8.335], [7.052, 0.907, 6.789], [6.728, 8.825, 10.421], [0.536, 1.743, 7.564], [9.846, 1.265, 4.54], [4.472, 8.214, 0.625], [5.318, 4.138, 4.991], [5.913, 5.17, 10.868], [6.952, 5.533, 0.936], [7.779, 0.011, 11.732], [4.876, 7.238, 10.553], [1.945, 11.948, 7.466], [0.6, 1.567, 1.89], [10.585, 7.63, 8.13], [5.113, 9.666, 7.499], [4.968, 10.446, 10.767], [3.774, 0.989, 8.36], [8.594, 10.429, 10.334], [8.528, 3.782, 1.463], [9.994, 9.847, 2.807], [1.473, 11.462, 5.253], [2.764, 5.053, 1.128], [10.761, 5.083, 3.798], [7.613, 7.72, 0.383], [9.089, 11.173, 4.5], [1.293, 11.705, 0.56], [5.748, 2.869, 6.968], [0.235, 6.703, 3.336], [7.006, 11.154, 1.661], [6.434, 0.769, 3.188], [1.555, 3.585, 2.43], [10.947, 4.107, 1.53], [1.69, 7.995, 6.546], [2.86, 3.447, 7.116], [5.946, 0.499, 10.508], [10.678, 1.152, 0.712], [6.304, 8.094, 3.858], [10.001, 11.074, 8.553], [6.439, 6.326, 7.282], [6.955, 8.397, 8.141], [5.218, 6.638, 2.187], [2.093, 2.875, 9.807], [1.629, 10.192, 8.958], [11.084, 10.937, 1.032], [7.844, 9.051, 2.291], [9.965, 6.349, 9.898], [8.707, 2.063, 11.987], [0.126, 5.739, 10.242], [11.319, 4.569, 5.967], [11.533, 9.476, 9.237], [8.859, 4.537, 8.901], [11.356, 6.405, 1.25], [0.14, 0.974, 10.987], [3.523, 7.679, 5.224], [8.869, 8.441, 6.818], [0.099, 1.006, 4.092], [3.288, 10.837, 3.93], [8.626, 6.018, 3.454], [0.269, 6.308, 7.299], [9.286, 1.675, 6.82], [2.549, 7.008, 3.292], [0.203, 9.636, 5.795], [0.625, 2.75, 5.46], [10.082, 10.318, 6.368]]}}, "structure_relaxed_by_dft": {"cubic_cell_side_angstrom": 12.056, "positions_angstrom": {"N": [[3.589, 5.933, 2.424], [2.32, 3.152, 5.527], [4.157, 2.401, 7.479], [1.556, 3.0, 8.194], [1.044, 5.854, 8.766], [2.915, 4.357, 10.116], [3.566, 7.148, 9.383], [0.864, 2.577, 10.971], [3.123, 1.514, 9.907], [3.304, 5.081, 7.431]], "Si": [[2.751, 5.645, 8.961], [3.317, 3.016, 4.1], [10.693, 1.212, 8.759], [9.168, 3.992, 6.651], [4.393, 5.856, 6.303], [4.121, 1.665, 11.335], [5.023, 9.668, 5.104], [6.796, 11.453, 5.005], [1.946, 9.298, 2.616], [4.099, 0.921, 3.248], [1.256, 6.584, 12.052], [11.658, 3.741, 11.253], [9.799, 7.409, 11.934], [3.506, 0.241, 1.091], [9.787, 2.851, 10.112], [4.001, 4.086, 11.473], [2.21, 8.663, 0.401], [7.685, 4.28, 4.729], [2.654, 10.437, 10.966], [10.533, 9.496, 11.344], [8.11, 2.44, 3.362], [3.155, 8.579, 8.386], [11.922, 8.908, 3.69], [4.946, 10.427, 1.04], [6.596, 4.474, 8.662], [7.783, 7.011, 5.358], [5.731, 11.835, 8.344], [7.05, 0.893, 6.781], [6.771, 8.834, 10.443], [0.539, 1.711, 7.564], [9.831, 1.256, 4.544], [4.463, 8.202, 0.642], [5.325, 4.134, 5.008], [5.921, 5.15, 10.839], [6.937, 5.515, 0.939], [7.752, 0.004, 11.728], [4.878, 7.227, 10.556], [1.954, 11.934, 7.438], [0.571, 1.53, 1.848], [10.575, 7.636, 8.104], [5.113, 9.666, 7.532], [5.031, 10.498, 10.774], [3.758, 0.977, 8.358], [8.623, 10.439, 10.349], [8.475, 3.758, 1.451], [9.981, 9.837, 2.846], [1.496, 11.481, 5.226], [2.74, 5.088, 1.119], [10.804, 5.062, 3.808], [7.618, 7.711, 0.417], [9.063, 11.163, 4.518], [1.275, 11.678, 0.576], [5.747, 2.859, 6.99], [0.234, 6.704, 3.334], [7.025, 11.15, 1.66], [6.46, 0.763, 3.176], [1.649, 3.501, 2.404], [10.848, 4.151, 1.507], [1.681, 8.03, 6.573], [2.852, 3.449, 7.126], [5.971, 0.577, 10.48], [10.639, 1.103, 0.651], [6.318, 8.11, 3.838], [10.02, 11.078, 8.572], [6.446, 6.328, 7.237], [6.954, 8.383, 8.134], [5.21, 6.621, 2.198], [2.074, 2.884, 9.812], [1.611, 10.228, 8.97], [11.048, 10.907, 1.059], [7.857, 9.057, 2.306], [9.957, 6.363, 9.881], [8.693, 2.065, 11.951], [0.139, 5.777, 10.237], [11.316, 4.55, 5.977], [11.536, 9.461, 9.257], [8.862, 4.551, 8.886], [11.38, 6.429, 1.236], [0.161, 0.948, 10.972], [3.501, 7.683, 5.239], [8.863, 8.465, 6.799], [0.084, 1.015, 4.086], [3.3, 10.82, 3.913], [8.671, 6.011, 3.446], [0.27, 6.314, 7.27], [9.272, 1.693, 6.814], [2.534, 7.04, 3.285], [0.206, 9.678, 5.816], [0.612, 2.734, 5.483], [10.088, 10.352, 6.385]]}}, "run_times": ["melt and quenches on learned NEPs in LAMMPS, and an anneal on PET-MAD-S 1.6, 6 runs (100 atoms): 2,035 to 5,543 s each on 4 vCPUs (AMD EPYC, Intel Xeon).", "r²SCAN+rVV10 relaxation in VASP, 6 runs (100 atoms): 343 to 865 s each on 16 vCPUs (AMD EPYC, Intel Xeon).", "r²SCAN response to a field in VASP, 2 runs (100 atoms): 2,113 to 2,628 s each on 16 vCPUs (AMD EPYC).", "r²SCAN+rVV10 force constants in VASP, 2 runs (100 atoms): 500 to 930 s each on 16 vCPUs (AMD EPYC, Intel Xeon).", "r²SCAN+rVV10 elastic constants in VASP, 6 runs (100 atoms): 803 to 1,310 s each on 16 vCPUs (AMD EPYC, Intel Xeon).", "HSE06 levels in VASP, 4 runs (100 atoms): 110 to 147 s each on 16 vCPUs (AMD EPYC, Intel Xeon).", "r²SCAN optical spectrum in VASP, 4 runs (100 atoms): 371 to 936 s each on 16 vCPUs (AMD EPYC, Intel Xeon).", "r²SCAN response to a field in VASP, with no result, 2 runs: 62 to 81 s each on 16 vCPUs (AMD EPYC, Intel Xeon)."]}